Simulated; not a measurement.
{"formula": "CaF2", "space_group": "Fm-3m", "property": "sound speeds, the Debye temperature, and rough estimates of the thermal conductivity", "method": {"name": "Christoffel's equation for sound, starting from the crystal as relaxed in r²SCAN+D4", "program": "dft", "run_in": "r²SCAN+D4", "by_quantity": ["Debye temperature, longitudinal speed of sound, transverse speed of sound: r²SCAN+D4, from the elastic constants"], "in_general": "The elastic constants, from strained cells in the ground state's own method, give the speeds and the Debye temperature. Cahill's model gives the conductivity of a glass, and Slack's formula a rough one for the crystal, with no scattering calculated and the anharmonicity guessed from Poisson's ratio. In our test on 51 measured crystals, with r²SCAN's elastic constants, Slack's was typically off by a factor of 2.6, either way. The ground state's own program gives the stresses. Our own scripts fit the elastic constants to them, and apply the published formulas."}, "structure": {"cell": {"a": 5.429}, "sites": [["Ca", "4a", 0, 0, 0], ["F", "8c", 0.25, 0.25, 0.25]], "relaxed_in": "r²SCAN+D4", "starting_structure": "a measured one from the Crystallography Open Database"}, "values": {"longitudinal_sound_speed_of_a_polycrystal_in_km/s": 6.82, "shear_sound_speed_of_a_polycrystal_in_km/s": 3.72, "Debye_mean_of_the_sound_speeds_in_km/s": 4.12, "highest_sound_speed_in_any_direction_in_km/s": 7.32, "lowest_sound_speed_in_any_direction_in_km/s": 3.33, "acoustic_impedance_of_a_polycrystal_in_MRayl": 22.1, "Debye_temperature_from_the_elastic_constants_in_K": 517, "least_lattice_thermal_conductivity_at_300_K_by_Cahill's_model_in_W/(m_K)": 1.16, "lattice_thermal_conductivity_at_300_K_by_Slack's_formula_in_W/(m_K)": 14.8}, "notes_on_the_results": {"notes": ["Sound, from the elastic constants by the DFT code's r²SCAN+D4: in a polycrystal 6.82 km/s lengthwise and 3.72 in shear, from a bulk modulus of 91.0 GPa, a shear modulus of 44.8 GPa and a density of 3.24 g/cm³. Its acoustic impedance is 22.1 MRayl.", "The three waves' speeds in km/s are 7.32, 3.33 and 3.33 along a. Over all directions they range from 3.33 to 7.32.", "Debye temperature: 517 K, from a mean speed of 4.12 km/s, which is over the single crystal's directions and weights the slowest waves most.", "Cahill's model gives 1.16 W/(m K) at 300 K for the conductivity that its lattice would have as a glass, which is roughly the least that it could have.", "Slack's formula gives 15 W/(m K) at 300 K, for 3 atoms in the primitive cell and a Grüneisen parameter of 1.70, which is only guessed from Poisson's ratio, 0.29. No scattering of phonons was calculated.", "A scan of these strained cells with the program dftd4 found no sharp step in D4."]}, "run_times": {"this_calculation": ["r²SCAN+D4 relaxation in a fixed cell for the elastic constants, 3 runs (3 atoms, 432 k-points): from 2 s (1 step) to 9 s (3 steps) on 4 vCPUs (Intel Xeon), summing to 17 s.", "dftd4, D4 dispersion coefficients under strain (3 atoms): 1 s on 4 vCPUs (AMD EPYC).", "Together these used 72 vCPU-seconds."]}}